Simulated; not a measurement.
{"formula": "Po2Se", "space_group": "P6_3mc", "property": "band gap", "method": {"name": "HSE06, without phonons or spin–orbit coupling, but for the values that name the coupling", "program": "dft", "known_error": "We have no test against measurement on compounds of Po or At, and in our tests on 56 of Tl, Pb or Bi, HSE06 without spin–orbit coupling missed the measured gap by 0.5 eV on average, and was usually too wide."}, "notes": ["HSE06's band edges were sought on its k-mesh, at points where the ground state's bands lie at or near their edges, and where its own levels pointed to a narrower gap. So a place that symmetry doesn't fix is usually taken from those bands, and is only rough.", "The change that spin–orbit coupling makes to the gap is from HSE06 made self-consistent with it.", "In our tests on 16 gaps under 4 eV, HSE06 with the coupling was 0.2 eV narrower than measured on average, and it can be 1 eV narrower in an ionic crystal.", "Coordinates of k are in the reciprocal axes of the conventional cell.", "The remaining notes are on the crystal's structure and ground state.", "Nearly all the compounds of Po from which the hull is built are copies of like elements' compounds, so a missing competing phase is likelier than usual."], "caution": "Some of these results are doubtful; see the notes after them.", "values": {"band_gap_eV": 0.7, "gap_type": "indirect", "valence_top_at": "near k = (0.21, 0.21, 0)", "conduction_bottom_at": "Γ", "least_direct_gap_eV": 0.99, "least_direct_gap_at": "near k = (0.2, 0, 0)", "band_gap_with_spin_orbit_eV": 0.0}, "structure": {"cell": {"a": 4.234, "c": 12.676}, "sites": [["Po", "2a", 0, 0, 0], ["Po", "2b", "1/3", "2/3", 0.1566], ["Se", "2b", "1/3", "2/3", 0.7861]], "relaxed_in": "r²SCAN+rVV10", "starting_structure": "a guess, made by putting other elements into another crystal's structure, with its cell estimated from like compounds, by learned potentials and a fit to DFT's volumes"}, "ground_state": {"method": "r²SCAN+rVV10", "program": "dft", "energy_above_hull_meV_per_atom": 0, "band_gap_eV": 0.59, "band_gap_with_spin_orbit_eV": 0.0, "magnetic_order": "none"}, "notes_on_the_results": {"notes": ["With the coupling, any gap is under 0.05 eV.", "The remaining notes are on the crystal's structure and ground state.", "Spin–orbit coupling takes the ground state's density of states at the Fermi level from 0.00 to 0.19 per eV per atom."]}, "run_times": {"this_property": ["HSE06 single point with band energies (6 atoms, 147 k-points, bands at 5 k-points): 58 s on 16 vCPUs (AMD EPYC).", "HSE06+SOC single point with band energies (6 atoms, 147 k-points, bands at 3 k-points): 5.9 min on 32 vCPUs (AMD EPYC).", "Together these used 3.4 vCPU-hours."]}}